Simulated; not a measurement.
{"formula": "Cu3Ag", "space_group": "Imma", "property": "relaxed structure and formation energy", "method": {"name": "r²SCAN", "program": "dft", "known_error": "On alloys and other crystals with few anions or none in our tests, it missed measured formation enthalpies by 0.05 eV per atom and volumes by 1.5% on average. Its competing phases and elements may have used any of our builds. Put on one zero, their energies agreed within 0.13 meV per atom in nine of ten, but about one magnetic run in fifty ended in another state."}, "notes": ["A learned potential took the relaxation's first steps, and DFT finished it. No distortion of lower symmetry was looked for, except any that an order of spins or orbitals brings, so the crystal may be unstable against one.", "The hull is built from a list of measured and predicted phases of these elements, in the same method. Most of those were relaxed by a learned potential and then loosely by DFT, which in a few left the potential's cell as it was.", "In our tests the cohesive energies of 22 transition metals missed by 0.4 eV per atom on average, and a compound carries its elements' errors in proportion.", "The states at the Fermi level are averaged over about 0.1 eV.", "A label such as Cu1 counts that element's sites, in the structure's order.", "The formation energy is relative to fcc Cu and fcc Ag."], "structure": {"cell": {"a": 3.701, "b": 3.755, "c": 14.896}, "sites": [["Cu", "4e", 0, 0.25, 0.071], ["Cu", "4e", 0, 0.25, 0.3065], ["Cu", "4e", 0, 0.25, 0.8059], ["Ag", "4e", 0, 0.25, 0.5676]], "relaxed_in": "r²SCAN", "before_relaxation": {"source": "a calculated one from the Open Quantum Materials Database", "space_group": "Imma", "cell": {"a": 3.745, "b": 3.807, "c": 14.978}, "sites": [["Cu", "4e", 0, 0.25, 0.0699], ["Cu", "4e", 0, 0.25, 0.3067], ["Cu", "4e", 0, 0.25, 0.806], ["Ag", "4e", 0, 0.25, 0.5678]]}}, "values": {"formation_energy_eV_per_atom": 0.087, "energy_above_hull_meV_per_atom": 87, "cohesive_energy_eV_per_atom": 3.55, "band_gap_eV": 0.0, "states_at_fermi_level_per_eV_per_atom": 0.28, "unenhanced_sommerfeld_coefficient_mJ_per_K2_per_mol_of_atoms": 0.65, "density_g_per_cm3": 9.58, "volume_Å3_per_atom": 12.94, "magnetic_order": "none", "dimensions_of_bonding": 3, "is_polar": false, "nearest_neighbours_Å": {"Cu–Cu": 2.49, "Cu–Ag": 2.64}, "neighbours": {"Cu1": "6 Cu (2 at 2.60, 2 at 2.62 and 2 at 2.83 Å) and 6 Ag (4 at 2.64 and 2 at 2.77 Å) [cuboctahedron]", "Cu2": "10 Cu at 2.50 to 2.64 Å and 2 Ag at 2.65 Å [cuboctahedron]", "Cu3": "10 Cu at 2.49 to 2.64 Å and 2 Ag at 2.64 Å [cuboctahedron]", "Ag": "10 Cu (6 at 2.64, 2 at 2.65 and 2 at 2.77 Å) and 2 Ag at 2.75 Å [cuboctahedron]"}, "lowest_mixture_of_other_formulas": [{"formula": "Cu", "share_of_atoms": 0.75}, {"formula": "Ag", "share_of_atoms": 0.25}], "energy_above_that_mixture_meV_per_atom": 87}, "notes_on_the_results": {"notes": ["Another structure of this formula, one from OQMD in space group P4/nmm, lies 30 meV per atom below the crystal. That structure has a formation energy of 0.058 eV per atom and 12.9 Å³ per atom, and is listed with 8 atoms in its primitive cell. On its own mesh of k-points, that structure's gap is zero in r²SCAN.", "No lower state came from starting with parallel spins."]}, "run_times": {"relaxation_and_ground_state": ["The learned potential PET-MAD, first guess at the structure, which DFT may not use (8 atoms): 17 s on 4 vCPUs (AMD EPYC).", "r²SCAN single point, 5 runs (8 atoms): from 11 s (96 k-points, spin-polarised) to 24 s (320 k-points, spin-polarised, light settings) on 4 vCPUs, summing to 85 s.", "r²SCAN relaxation, 2 runs (8 atoms): 13 s (384 k-points, 6 steps) and 18 s (1,125 k-points, 7 steps) on 16 vCPUs (AMD EPYC).", "r²SCAN single point with band energies (8 atoms, 512 k-points, bands at 327 k-points): 11 s on 16 vCPUs (AMD EPYC).", "Together these used 18 vCPU-minutes."]}}